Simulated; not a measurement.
{"material": "A free film of wurtzite (P6₃mc) GaN with (0001) faces, 2 layers of cations thick, at its crystal's own lattice, bare", "series": ["A free film of wurtzite (P6₃mc) GaN with (0001) faces, at its crystal's own lattice, bare. What changes is the thickness.", "A free film of a compound in the phase wurtzite (P6₃mc) with (0001) faces, 2 layers of cations thick, at its crystal's own lattice, bare. What changes is the compound."], "method": "Plane-wave PAW DFT in VASP 6.6.1, with static nuclei and a 600 eV cutoff, on a neutral periodic film of Ga2N2 with 14 Å of vacuum and a dipole correction. It was cut from the crystal's r²SCAN+rVV10 structure (indexed on a cell of 3.185, 3.185 and 5.188 Å at 90.0°, 90.0° and 120.0°), with a face of 3.185 × 3.185 Å at 60.0°. Energies are on a 3×6 k-mesh that is shifted off Γ. Levels are on a 6×6 one with Γ, which can miss a band's edge, and so are HSE06's energies, as differences from r²SCAN+rVV10's. One-shot HSE06 is HSE06's energy and levels on r²SCAN+rVV10's orbitals, without self-consistency. There is no vibrational energy, substrate or electrode. The learned potential PET-MAD, with an electrostatic term of ours, relaxed 224 arrangements of a face on 1 cut between the layers of cations, with the inside held, and then 31 whole films. With its steps, r²SCAN+rVV10 relaxed 2 structures, and this is the lowest. The others ended +0.00 eV from it. One that only DFT keeps may have little or no barrier against leaving its phase. No larger cell was searched, and no other phase unless the film fell into it. Every atom was free, with no symmetry. The other functionals' values are single points on that structure and on its crystal's. By our own marks, a film keeps its phase if at most a twentieth of its middle layers' bonds break, as few are new, and as vectors they lie within 0.28 Å of the crystal's on average. A bond that moves by over 1.2 Å counts as broken.", "known_errors": ["r²SCAN+rVV10's bare surface energies, as means over Wulff shapes, against 17 measured on oxides, nearly all by calorimetry on powders: 28% off on average (our mark is 25%), and 7 are too large in size; the changes between them are 79% off (mark 50%), and 37 of 49 go the right way. This missed our marks. The measurements disagree too: monoclinic ZrO2 has 3.45 J/m² by its heat of solution (Radha et al., 2009), and 1.93 by that of adsorbing water (Drazin and Castro, 2015).", "r²SCAN+rVV10's shifts of the outer atoms, against 18 from diffraction on TiO2, Al2O3, MgO and ZnO: 64% off on average (our mark is 40%), and 12 are too large in size; 16 of 18 have the right sign. This missed our marks.", "The crystals' ionisation energies in HSE06, one-shot or self-consistent, against 9 from photoemission on oxides and GaN: 7% off on average (our mark is 10%), and 3 are too large in size; the changes between them are 71% off (mark 50%), and 24 of 27 go the right way. This missed our marks.", "A search with twice the effort, from another seed, found a lower form, by over 0.02 J/m², in 0 of 40 bare films that keep their phase. The largest gain was 0.00 J/m², or 0% of their mean surface energy.", "The records give the forms so found, but a film with no such start may have missed as much.", "In PBEsol, Quantum ESPRESSO's energies for each area differ from VASP's by 1.1% on average, in 82 of our bare films.", "On average over the 22 of our bare GaN films that had both, one-shot HSE06 differs from self-consistent HSE06 by 0.2% in the energy for each area, +0.15 eV (+2.4%) in the ionisation energy and -0.00 eV (-0.1%) in the gap."], "doubts": ["Some of these results are doubtful; see the notes after them."], "thickness_at_the_crystal's_density_nm": 0.52, "r²SCAN+rVV10_phase": "Of the 4 bonds that its middle has as cut, it has broken 0, and it has made 0 new. As vectors they lie 0.65 Å from the crystal's. The coordination there is 3.0. So it has left its phase, as it was cut.", "energies": {"about": "The film's energy over that of its crystal, for the area of its two faces, so it's their mean.", "excess_energy_J_per_m2": {"r²SCAN+rVV10": 1.577, "r²SCAN": 1.373, "PBEsol": 1.278, "LDA": 1.378, "one-shot HSE06": 1.219, "HSE06": 1.218, "spread_as_percent_of_the_main_value": 23}, "the_compound's_usual_phase": "wurtzite (P6₃mc)", "the_film's_energy_over_that_phase's_crystal_meV_per_cation": {"r²SCAN+rVV10": 864.3, "r²SCAN": 752.6, "PBEsol": 700.7, "LDA": 755.5, "one-shot HSE06": 668.5, "HSE06": 667.6}}, "r²SCAN+rVV10_stress": {"about": "The film's stress beyond its crystal's, as the mean of its two faces. It's positive where a face would shrink, and x is along the cell's first axis.", "excess_stress_N_per_m": {"xx": -3.29, "yy": -3.29, "xy": 0.0}}, "r²SCAN+rVV10_polarisation": {"the_crystal's_bound_charge_by_formal_charges": "0.74 e on each face of the cell (135 μC/cm²), positive on the top"}, "levels_eV": {"the_top's_vacuum_over_the_bottom's": {"r²SCAN+rVV10": 0.0, "r²SCAN": 0.0, "PBEsol": 0.0, "LDA": 0.0, "HSE06": 0.0}, "about_the_edges": "Against the vacuum beside each face. The film's own edges are its last filled and first empty levels, wherever in the film they lie.", "the_film's_own_edges": {"r²SCAN+rVV10": {"top": {"ionisation_energy": 5.73, "electron_affinity": 2.77}, "bottom": {"ionisation_energy": 5.73, "electron_affinity": 2.77}, "gap": 2.96}, "one-shot HSE06": {"top": {"ionisation_energy": 6.31, "electron_affinity": 2.46}, "bottom": {"ionisation_energy": 6.31, "electron_affinity": 2.46}, "gap": 3.85}, "HSE06": {"top": {"ionisation_energy": 6.17, "electron_affinity": 2.33}, "bottom": {"ionisation_energy": 6.17, "electron_affinity": 2.33}, "gap": 3.85}}}, "r²SCAN+rVV10_structure": {"about": "Coordinations are Hoppe's effective ones, with their weighted bond lengths. An anion's charge is Bader's, with its hydrogens'. A face's anions are those down to 1.2 Å under its outer layer of cations.", "space_group_within_0.05_A": "P-3m1", "its_cut_leaves_two_like_faces": false, "the_crystal": {"coordination": 4.0, "bond_A": 1.949, "bader_charge_e": 1.62, "anions": ["2 N on 4 cations at 1.95 Å, -1.62 e"]}, "layers_of_cations_from_the_top": {"coordination": [3.0, 3.0], "bond_A": [1.841, 1.842], "bader_charge_e": [1.64, 1.64]}, "spacings_between_them_A": [2.382], "their_changes_from_the_crystal's_percent": [-8.2], "each_face's_anions_and_any_foreign_ones_inside": {"top": ["1 N on 3 cations at 1.84 Å, -1.64 e"], "bottom": ["1 N on 3 cations at 1.84 Å, -1.64 e"]}, "cell_A": [[3.185, 0.0, 0.0], [1.592, 2.758, 0.0], [0.0, 0.0, 16.5]], "fractional_positions": {"N": "0.3333 0.3314 0.5762; 0.6668 0.6646 0.4238", "Ga": "0.6666 0.6647 0.5722; 0.3335 0.3312 0.4278"}}, "notes_on_the_results": {"doubts": ["This film has left the phase that it was cut from, so its values are those of what it became, and its energy for each area isn't that phase's surface energy. "]}, "run_times": ["a crystal's r²SCAN+rVV10 relaxation in VASP, with steps from PET-MAD, 4 runs (2 to 4 atoms): 209 to 715 s each on 8 vCPUs (AMD EPYC).", "a search of the faces with the learned potential PET-MAD, 2 runs (4 atoms): 55 to 72 s each on 16 vCPUs (Intel Xeon).", "a film's r²SCAN+rVV10 relaxation in VASP, with steps from PET-MAD, 2 runs (4 atoms): 231 to 783 s each on 8 vCPUs (Intel Xeon).", "a film's single points in VASP, in r²SCAN+rVV10, r²SCAN, PBEsol and the LDA, with Bader's charges by critic2 (4 atoms): 269 s on 8 vCPUs (Intel Xeon).", "a film's one-shot HSE06 single point in VASP, after one in r²SCAN+rVV10 (4 atoms): 246 s on 8 vCPUs (AMD EPYC).", "a film's HSE06 single point in VASP, after one in r²SCAN+rVV10 (4 atoms): 442 s on 8 vCPUs (Intel Xeon).", "a crystal's single points in VASP, in r²SCAN+rVV10, r²SCAN, PBEsol and the LDA, with Bader's charges by critic2, 2 runs (4 atoms): 160 to 286 s each on 8 vCPUs (AMD EPYC).", "a crystal's one-shot HSE06 single point in VASP, after one in r²SCAN+rVV10, 2 runs (4 atoms): 238 to 320 s each on 8 vCPUs (AMD EPYC).", "a crystal's HSE06 single point in VASP, after one in r²SCAN+rVV10, 2 runs (4 atoms): 1,598 to 1,666 s each on 32 vCPUs (AMD EPYC).", "a crystal's r²SCAN+rVV10 relaxation in VASP, with steps from PET-MAD (8 atoms): 533 s on 16 vCPUs (AMD EPYC)."]}